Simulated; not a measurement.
{"formula": "Cs2SO4", "space_group": "Pnma", "property": "point defect", "of": {"defect": "F on O's site", "site": ["O", "4c", 0.4376, 0.25, 0.5881]}, "method": {"name": "r²SCAN supercell at one k-point, searched from several starting structures in PBEsol, corrected for its size, and set against HSE06's band edges", "program": "VASP 6.6.1, with our DFT code for the band edges and the permittivity, and pydefect 0.10.1 for the correction", "known_error": "Twenty donors' levels were 0.15 eV from measured ones on average, but the seven deeper than 0.1 eV were 0.4 off and the worst 1.4, and localised holes were up to 0.8 eV too deep; formation energies were 0.5 eV off for Schottky and Frenkel pairs, nearly all in halides, and a like calculation of neutral oxygen vacancies was 0.8 eV off."}, "notes": ["The remaining notes are on the crystal's structure and ground state.", "The gap in r²SCAN is typically 20 to 30% too narrow, by our tests."], "caution": "Some of these results are doubtful; see the notes after them.", "structure": {"cell": {"a": 8.279, "b": 6.259, "c": 10.962}, "sites": [["Cs", "4c", 0.0121, 0.25, 0.1982], ["Cs", "4c", 0.3264, 0.25, 0.9086], ["S", "4c", 0.2587, 0.25, 0.5828], ["O", "4c", 0.2026, 0.25, 0.4536], ["O", "4c", 0.4376, 0.25, 0.5881], ["O", "8d", 0.1949, 0.056, 0.6448]], "relaxed_in": "r²SCAN", "starting_structure": "a measured one from the Crystallography Open Database"}, "values": {"host_band_gap_eV": 7.02, "stable_charges": [1, 0, -1], "transition_levels": [{"charges": "+1/0", "above_valence_band_eV": null, "below_conduction_band_eV": null}, {"charges": "0/-1", "above_valence_band_eV": 3.93, "below_conduction_band_eV": 3.08, "kind": "hole localised at the defect"}], "formation_energy_with_fermi_level_at_valence_band_top_eV": {"+1": -2.01, "0": 0.98, "-1": 4.91}, "formation_energy_with_fermi_level_in_mid_gap_eV": 0.98, "growth_for_these_energies": {"favours_the_defect": "most", "chemical_potentials_from_elements_at_0_K_eV": {"F": -2.73, "O": -2.08}, "in_equilibrium_with": ["elemental S", "solid CsF from the Materials Project", "solid CsSO₃F from the Materials Project"]}, "unpaired_electrons": {"+1": 0, "0": 1, "-1": 0}}, "ground_state": {"method": "r²SCAN", "program": "our DFT code", "energy_above_hull_meV_per_atom": 0, "magnetic_order": "none"}, "notes_on_the_results": {"notes": ["Charges from +1 to −1 were calculated, in a supercell of 56 atoms whose images lie 10.4 Å apart. There, at one mean-value k-point, away from Γ, VASP relaxed 13 defect structures with PBEsol, and then, with r²SCAN, the best at each charge that the defect held. A relaxation stops, often at its first step in the second functional, once it is predicted to gain under 4 meV more in the first or 8 meV in the second, and that gain is counted. One that runs out of steps may have up to 50 meV left. The size correction (after Kumagai and Oba) uses a static permittivity of 6.4 to 7.0 by axis. Of three sites it is on the one that is lowest at a charge of +1, by 0.07 and 0.08 eV in PBEsol. Its other charges were started only there, and on another site its levels may differ.", "Aligned by the mean electrostatic potential, HSE06's valence-band top lies 0.84 eV below r²SCAN's, and its conduction-band bottom 0.15 eV above r²SCAN's, whose gap is 6.03 eV with the supercell's settings. Unless it is said below, a deep level stays put while those edges move, so its depth changes by that edge's shift.", "The level (+1/0) isn't settled, since if the localised hole comes out too deep, it comes out too near the valence band. The crossing (+1/−1) doesn't depend on that, and lies 3.46 eV above the valence-band top. At the level (0/−1) the hole is localised on and around one S (one with 3 O neighbours). Its energy is taken from the orbital that it empties, in the distorted cell with that orbital filled, since r²SCAN would spread it out, and moves with the valence-band top from r²SCAN to HSE06. In our tests holes that spread this far over their neighbours came out 0.2 to 0.3 eV too deep in a cell of the usual size.", "At a charge of +1, it has 1 S at 1.63 Å, where O had 1 S at 1.48 Å. At a charge of −1, it has 3 Cs at 2.65 to 2.74 Å, 2 S at 2.84 to 3.22 Å and 3 O at 2.96 to 3.23 Å, where O had 1 S at 1.48 Å, and lies 1.4 Å off the site. At a charge of 0 the defect has the localised hole. 36% of its orbital is on one S, with 17% on one F and 44% in all on three O nearby. The S's 3 bonds to O, of 1.54 Å, shorten by 0.05 Å. Of the atoms that hold it, one F and one O close from 4.24 to 3.43 Å.", "The following capture's numbers are only for information, and aren't settled, since the carrier is loosely trapped, and in GaN such a one's emission came out 0.8 eV too low. At a charge of 0 the defect can capture an electron from the conduction-band bottom, which frees 3.08 eV. The atoms then move, by 5.2 amu^½ Å in mass-weighted distance, and give 1.77 eV to phonons, so the emission peaks at 1.31 eV. Of that relaxation, 0.40 eV is the correction for the cell's size, mostly for the ions' polarisation beyond it. The motion and its forces are only those within the cell. By the forces that set off that motion, the phonons' mean energy is 73 meV, and so the Huang–Rhys factor is 24. That makes the band 0.85 eV wide at half its height in the cold, and 0.90 eV at 300 K. The two states' parabolas cross 0.24 eV up, which is the classical barrier to capture without light. Any error in HSE06's gap passes into these energies.", "By this method a hole also traps itself in the perfect crystal, by 0.98 eV, so no more than the rest of its depth binds it to the defect.", "These numbers aren't settled, and are only for information. Counted from the valence-band top, the runs put the level (+1/0) at 2.98 eV.", "F₂ and O₂ are taken as no richer than at 1000 K and 1 bar, and all else is at 0 K. With the Fermi level less than 2.01 eV above the valence-band top, or less than 2.11 eV below the conduction-band bottom, its energy is below zero, so it would form until it had pushed the Fermi level back.", "The charge 0 may not be stable, since its hole moves with a band edge that may lie far beyond HSE06's. Only the nearest neighbours are listed, so longer bonds may be left out. HSE06 often makes so wide a gap too narrow, by a few tenths of an eV or, in the widest, by over 2 eV, so levels may lie further from one edge or both than is given, and one just inside the true gap may be missed. The edges' error also passes into the formation energies of charged states, and of those with a shallow or localised carrier.", "The remaining notes are on the crystal's structure and ground state.", "Learned potentials relaxed some other structures of this formula and put them higher, and DFT didn't calculate them, so one may still be lower."]}, "run_times": {"this_property": ["Our DFT code, r²SCAN single point (28 atoms, 24 k-points): 21 s on 4 vCPUs (Intel Xeon).", "Our DFT code, HSE06 single point with band energies (28 atoms, 12 k-points, bands at 1 k-point): 99 s on 16 vCPUs (Intel Xeon).", "Our DFT code, r²SCAN single point with band energies (28 atoms, 54 k-points, bands at 4 k-points): 9 s on 16 vCPUs (AMD EPYC).", "Our DFT code, r²SCAN DFPT Γ-point phonons, permittivity and Born charges with their ground state (28 atoms, 24 k-points, further k-points of its own for the field's response): 76 s on 16 vCPUs (AMD EPYC).", "pydefect, finite-size charge corrections, 17 runs: 2 to 3 s each on 4 vCPUs (AMD EPYC), summing to 44 s.", "Its runs, timed or not, include those on the perfect crystal, and any on an element, but not those behind its hull of competing phases."]}}